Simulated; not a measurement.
{"formula": "MnTe", "space_group": "Fm-3m", "property": "altermagnetism and spin splitting", "method": {"name": "r²SCAN+rVV10", "program": "dft", "known_error": "Its classing of a given order agreed with a second analysis for all 137 antiferromagnets in our tests, so it is as sure as the calculated order and structure."}, "notes": ["In the calculated order, spins are opposed in half of the Mn–Mn pairs at 4.10 Å and in all at 5.79 Å. The real crystal's pattern can be another.", "The values leave out spin–orbit coupling.", "The remaining notes are on the crystal's structure and ground state.", "A real form can lie above another if it is made at high pressure or temperature. DFT can also misrank two forms, as r²SCAN puts rutile above anatase, and hcp Co above bcc.", "Without a U, the gap in r²SCAN+rVV10 of a compound with moments on an open d shell can be several times too narrow.", "With spin–orbit coupling a gap in r²SCAN+rVV10 is usually too narrow, so it needn't be nearer the real one than the gap without.", "r²SCAN+rVV10 can choose the wrong magnetic order, or give one to a crystal that really has none."], "structure": {"cell": {"a": 5.793}, "sites": [["Mn", "4a", 0, 0, 0], ["Te", "4b", 0.5, 0.5, 0.5]], "relaxed_in": "r²SCAN+rVV10", "starting_structure": "a calculated one from the Materials Project"}, "values": {"is_altermagnet": false, "largest_spin_moment_within_a_sphere_μB": 4.38}, "measured": ["Measured on MnTe (NiAs type, P63/mmc): ordered moment 5 μB (for Mn)."], "ground_state": {"method": "r²SCAN+rVV10", "program": "dft", "energy_above_hull_meV_per_atom": 57, "magnetic_order": "antiferromagnetic"}, "notes_on_the_results": {"notes": ["It isn't an altermagnet, since a translation takes one spin's atoms to the other's, which makes the two spins' bands the same at every k-point. None of the orders that were searched is one.", "The remaining notes are on the crystal's structure and ground state.", "The crystal lies 57 meV per atom above another structure of this formula, one from our own calculations in space group P4/nmm."]}}